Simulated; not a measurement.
{"material": "amorphous Ge₄₉Se₄₀Te₁₁", "family": "selector and phase-change alloys", "design": {"base": "Ge", "second": "Te", "second_percent": 11, "third": "Se", "third_percent": 40, "fourth": null, "fourth_percent": 0}, "nominal_atomic_percent": {"Ge": 49.0, "Se": 40.0, "Te": 11.0}, "method": "One cell of this glass, which learned potentials quenched from the melt and DFT then relaxed. One cell's values scatter about the glass's. The melts were cooled under a load, which was chosen to bring six trial glasses near their measured densities. So fast a quench leaves more disorder than a real glass has, and the composition may really crystallise or unmix. VASP then calculated the cells in r²SCAN+rVV10 at one k-point, without spin. A cell counts as relaxed if no force is over 0.15 eV/Å. A learned potential proposes how the ions follow a strain or a field, and directions in which it slides are pinned. That can leave one cell's modulus a fifth too high. The moduli are Voigt's averages, an upper bound. Neighbours are counted within 0.4 Å of the sum of their covalent radii but not across four-membered rings, and their means are over the atoms. The mean bond length averages each kind of bond's median. The formation energy is from the elements' crystals and molecules, whose runs had their own cutoff and k-meshes, with no correction. The electrons' responses are plain r²SCAN's. The spectrum is of independent electrons on a finer mesh, with the empty bands raised by HSE06's shift. Tauc's line is fitted where α is 100,000 to 400,000 per cm. The index is at 1550 nm, from that spectrum alone. The index leaves out the defects' absorption, below the Tauc gap or under 0.25 eV in r²SCAN. A nearly gapless cell's index can be a fifth from the others'.", "check_against_measurements": {"summary": "Against measurements on chalcogenide films and glasses, this method's mean error, and its root-mean-square error in a change, were: density 3% low and 4% (32 cases, and 1 with no value); Young's modulus 14% low and 20% (32 cases); index 7% high and 11% (18 cases); dielectric constant κ 4% high and 24% (8 cases, and 2 with no value); Tauc gap 22% low and 29% (27 cases). Over amorphous materials of all sorts, they were 1% high and 2% for 50 bond lengths, and 1% high and 13% for 53 coordination numbers. Between like materials the Tauc gap did no better than predicting no change. There were too few cases to judge dielectric constant κ. No formation energy or thermal conductivity was compared.", "properties": {"density": {"bar": "met", "least_change_taken_as_resolved": "10%"}, "Young's modulus": {"bar": "missed, with an error in a change of 20%, against a bar of 13% and 44% for predicting no change", "least_change_taken_as_resolved": "22%"}, "refractive index": {"bar": "missed, with an error in a change of 11%, against a bar of 3.5% and 22% for predicting no change", "least_change_taken_as_resolved": "13%"}, "mean bond length": {"bar": "missed, with an error in a change of 2.7% among films, against a bar of 2% and 22% for predicting no change", "least_change_taken_as_resolved": "4%"}, "mean coordination number": {"bar": "missed, with an error in a change of 13% (15% among films), against a bar of 10% and 69% for predicting no change", "least_change_taken_as_resolved": "17%"}}, "failed": {"Tauc gap, between like materials": "an error in a change of 29%, against a bar of 9% and 24% for predicting no change"}}, "atoms_in_the_cell": {"Ge": 49, "Se": 40, "Te": 11}, "density_g_per_cm3": 4.946, "youngs_modulus_gpa": 28.648, "mean_coordination": 3.0, "mean_bond_length_angstrom": 2.532, "formation_energy_ev_per_atom": -0.073, "refractive_index": 4.126, "tauc_gap_ev": 0.667, "bulk_modulus_gpa": 22.046, "shear_modulus_gpa": 11.161, "hse06_gap_between_levels_at_gamma_ev": 0.693, "failures": ["It gave no response to a field. Its ε∞ was very uneven or far too large, as a level in the gap can make it, and is left out."], "structure_from_the_learned_potential": {"cubic_cell_side_angstrom": 13.93, "positions_angstrom": {"Ge": [[11.902, 11.568, 6.709], [13.57, 2.886, 3.141], [12.042, 1.396, 11.214], [6.828, 7.96, 6.327], [8.638, 4.345, 7.03], [11.403, 9.501, 13.656], [7.611, 1.242, 12.126], [8.368, 6.768, 12.617], [4.779, 0.012, 0.615], [10.405, 9.946, 7.951], [8.966, 6.015, 1.18], [7.985, 0.059, 5.014], [0.348, 11.462, 7.551], [2.287, 13.863, 2.351], [1.058, 4.173, 1.517], [2.662, 11.321, 12.845], [11.115, 13.613, 0.664], [11.942, 13.396, 9.579], [8.986, 9.894, 2.837], [3.696, 12.648, 11.009], [12.918, 10.444, 11.486], [2.085, 5.756, 12.606], [5.544, 12.736, 7.194], [4.271, 7.008, 4.134], [5.004, 10.645, 8.588], [2.589, 4.175, 8.822], [0.275, 11.695, 13.316], [8.925, 5.561, 10.47], [7.496, 1.771, 1.532], [5.653, 2.902, 3.065], [12.408, 12.471, 2.697], [5.04, 10.002, 2.463], [4.198, 4.165, 6.43], [12.7, 6.198, 0.053], [9.888, 1.364, 2.153], [2.863, 0.012, 9.0], [2.275, 2.221, 12.053], [4.855, 6.117, 1.033], [11.197, 3.402, 2.581], [12.188, 5.495, 5.593], [2.881, 9.283, 9.151], [10.326, 2.657, 9.87], [7.445, 9.961, 13.003], [6.148, 6.957, 9.718], [0.363, 5.641, 8.713], [4.716, 12.925, 4.84], [1.068, 9.039, 10.944], [11.753, 5.334, 8.09], [0.008, 7.767, 7.355]], "Se": [[2.034, 13.067, 6.944], [0.155, 6.254, 2.107], [11.91, 10.874, 4.453], [12.418, 8.756, 8.906], [9.975, 11.447, 0.361], [3.744, 7.072, 9.091], [1.742, 9.469, 6.969], [10.288, 4.913, 4.204], [7.209, 8.83, 1.362], [7.381, 3.255, 13.586], [6.242, 5.673, 6.914], [10.206, 0.282, 4.238], [13.142, 7.634, 5.119], [2.668, 5.691, 5.211], [0.349, 6.68, 10.941], [11.912, 13.89, 7.222], [6.104, 5.822, 3.23], [4.918, 8.986, 5.371], [2.813, 8.966, 12.61], [10.891, 4.44, 0.445], [3.524, 4.255, 11.165], [11.097, 3.069, 7.617], [9.546, 6.577, 8.354], [1.451, 1.878, 9.585], [10.1, 0.542, 12.442], [3.362, 7.974, 2.133], [4.638, 11.473, 0.243], [6.167, 7.743, 12.197], [4.432, 0.753, 12.088], [7.259, 13.635, 0.245], [9.558, 8.763, 11.99], [0.18, 12.168, 9.9], [6.669, 12.63, 3.491], [5.827, 11.691, 10.574], [3.387, 3.932, 1.152], [4.924, 0.885, 8.225], [11.099, 4.699, 10.986], [6.955, 9.11, 8.52], [13.856, 3.755, 5.326], [0.184, 4.107, 13.164]], "Te": [[13.655, 0.294, 13.602], [0.048, 10.552, 1.698], [9.029, 8.124, 5.104], [10.195, 11.547, 10.138], [10.765, 7.976, 1.896], [6.992, 2.429, 5.396], [2.756, 11.561, 3.759], [0.063, 0.378, 3.933], [8.153, 12.82, 7.311], [7.688, 3.383, 9.603], [3.67, 1.355, 4.252]]}}, "structure_relaxed_by_dft": {"cubic_cell_side_angstrom": 13.97, "positions_angstrom": {"Ge": [[11.931, 11.6, 6.733], [13.634, 2.826, 3.164], [12.081, 1.447, 11.314], [6.899, 7.938, 6.404], [8.678, 4.396, 7.123], [11.386, 9.622, 13.748], [7.586, 1.36, 12.194], [8.316, 6.812, 12.676], [4.754, 0.034, 0.657], [10.441, 9.967, 7.986], [8.964, 6.039, 1.197], [8.046, 13.946, 5.026], [0.372, 11.487, 7.525], [2.234, 13.742, 2.363], [1.056, 4.066, 1.46], [2.554, 11.392, 12.927], [11.07, 13.724, 0.657], [12.014, 13.471, 9.622], [8.986, 9.871, 2.902], [3.616, 12.734, 11.067], [12.945, 10.312, 11.26], [2.138, 5.778, 12.666], [5.547, 12.737, 7.208], [4.342, 6.992, 4.088], [5.036, 10.704, 8.659], [2.751, 4.327, 8.881], [0.104, 11.717, 13.312], [8.84, 5.643, 10.481], [7.463, 1.836, 1.615], [5.627, 2.916, 3.19], [12.339, 12.531, 2.728], [5.065, 10.034, 2.407], [4.203, 4.167, 6.455], [12.775, 6.217, 0.07], [9.881, 1.423, 2.175], [2.879, 0.085, 9.048], [2.369, 2.359, 12.111], [4.798, 6.126, 0.895], [11.277, 3.414, 2.614], [12.268, 5.465, 5.679], [2.954, 9.261, 9.102], [10.357, 2.74, 9.962], [7.568, 10.09, 12.993], [6.184, 7.039, 9.818], [0.43, 5.508, 8.694], [4.718, 12.859, 4.826], [1.159, 9.028, 10.893], [11.785, 5.471, 8.215], [0.033, 7.713, 7.393]], "Se": [[2.091, 13.102, 7.002], [0.16, 6.136, 2.148], [11.8, 10.903, 4.485], [12.437, 8.722, 8.971], [9.909, 11.515, 0.538], [3.916, 7.113, 8.805], [1.735, 9.464, 6.957], [10.365, 4.917, 4.23], [7.235, 8.899, 1.3], [7.365, 3.341, 13.682], [6.278, 5.598, 6.63], [10.257, 0.253, 4.226], [13.194, 7.641, 5.162], [2.697, 5.677, 5.162], [0.475, 6.662, 10.928], [12.016, 13.935, 7.261], [6.157, 5.89, 3.031], [5.045, 8.98, 5.31], [2.788, 9.032, 12.663], [10.943, 4.464, 0.46], [3.698, 4.365, 11.253], [11.147, 3.14, 7.715], [9.325, 6.699, 8.353], [1.52, 1.972, 9.65], [10.089, 0.51, 12.451], [3.401, 7.999, 2.095], [4.612, 11.511, 0.222], [6.142, 7.905, 12.211], [4.46, 0.771, 12.159], [7.247, 13.744, 0.287], [9.626, 8.763, 12.03], [0.195, 12.123, 9.91], [6.734, 12.582, 3.5], [5.757, 11.721, 10.694], [3.383, 3.877, 1.109], [4.975, 0.861, 8.268], [11.05, 4.839, 11.031], [6.972, 9.174, 8.585], [13.908, 3.707, 5.367], [0.184, 4.133, 13.131]], "Te": [[13.628, 0.332, 13.699], [0.038, 10.653, 1.737], [9.104, 8.031, 5.145], [10.241, 11.635, 10.148], [10.793, 7.989, 1.888], [7.062, 2.332, 5.448], [2.711, 11.457, 3.785], [0.058, 0.299, 3.95], [8.199, 12.795, 7.358], [7.657, 3.407, 9.62], [3.649, 1.241, 4.257]]}}, "run_times": ["melt and quench on a learned NEP in LAMMPS, and an anneal on PET-MAD-S 1.6, 6 runs (100 atoms): 1,473 to 1,800 s each on 4 vCPUs (AMD EPYC).", "r²SCAN+rVV10 relaxation in VASP, 6 runs (100 atoms): 490 to 1,274 s each on 16 vCPUs (AMD EPYC, Intel Xeon).", "r²SCAN response to a field in VASP, 4 runs (100 atoms): 2,149 to 3,060 s each on 16 vCPUs (AMD EPYC, Intel Xeon).", "r²SCAN+rVV10 force constants in VASP, 4 runs (100 atoms): 420 to 930 s each on 16 vCPUs (AMD EPYC, Intel Xeon).", "r²SCAN+rVV10 elastic constants in VASP, 6 runs (100 atoms): 598 to 1,309 s each on 16 vCPUs (AMD EPYC, Intel Xeon).", "HSE06 levels in VASP, 4 runs (100 atoms): 163 to 210 s each on 16 vCPUs (AMD EPYC).", "r²SCAN optical spectrum in VASP, 4 runs (100 atoms): 392 to 1,023 s each on 16 vCPUs (AMD EPYC)."]}